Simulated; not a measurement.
{"formula": "La5Ti4O15", "space_group": "P2_1/c", "property": "a calculation that gave no result", "of": {"calculation": "an absorption spectrum", "settings": {"gap": "HSE06", "wavelength": 589, "thickness": 500}}, "method": {"name": "an absorption spectrum, for the crystal as relaxed in r²SCAN+U (U = 1.4 eV on Ti)", "program": "dft"}, "notes": ["Those differ slightly, which adds to the error of any difference between the runs, and can by itself fail a check.", "The remaining notes are on the crystal's structure and ground state.", "A real form can lie above another if it is made at high pressure or temperature. DFT can also misrank two forms, as r²SCAN puts rutile above anatase, and hcp Co above bcc.", "r²SCAN+U can choose the wrong magnetic order, or give one to a crystal that really has none.", "A U can give moments to a compound with one d electron that really has none, as it does the metal SrVO₃, and VO₂, whose ions really pair."], "structure": {"cell": {"a": 9.61, "b": 5.522, "c": 22.304, "beta": 90.04}, "sites": [["La", "4e", 0.071, 0.2466, 0.2897], ["La", "4e", 0.0865, 0.2469, 0.6089], ["La", "4e", 0.2501, 0.7402, 0.4975], ["La", "4e", 0.4045, 0.2453, 0.7172], ["La", "4e", 0.4182, 0.2458, 0.3918], ["Ti", "4e", 0.0825, 0.249, 0.4485], ["Ti", "4e", 0.2504, 0.7457, 0.342], ["Ti", "4e", 0.2532, 0.7461, 0.6581], ["Ti", "4e", 0.4177, 0.2484, 0.051], ["O", "2a", 0, 0, 0], ["O", "2b", 0.5, 0, 0], ["O", "2c", 0, 0, 0.5], ["O", "2d", 0.5, 0, 0.5], ["O", "4e", 0.0774, 0.7073, 0.8025], ["O", "4e", 0.0855, 0.7188, 0.1024], ["O", "4e", 0.1429, 0.5432, 0.4032], ["O", "4e", 0.1571, 0.0066, 0.197], ["O", "4e", 0.1785, 0.0094, 0.6994], ["O", "4e", 0.1828, 0.032, 0.3958], ["O", "4e", 0.2508, 0.2492, 0.4994], ["O", "4e", 0.3005, 0.0503, 0.8063], ["O", "4e", 0.3171, 0.5173, 0.5933], ["O", "4e", 0.3522, 0.0102, 0.6069], ["O", "4e", 0.369, 0.5329, 0.805], ["O", "4e", 0.4036, 0.7052, 0.4035], ["O", "4e", 0.4259, 0.6922, 0.696]], "relaxed_in": "r²SCAN+U (U = 1.4 eV on Ti)", "starting_structure": "a measured one from the Crystallography Open Database"}, "ground_state": {"method": "r²SCAN+U", "program": "dft", "energy_above_hull_meV_per_atom": 43, "magnetic_order": "ferromagnetic", "kind_of_order_is_decided_in_this_method": false}, "notes_on_the_results": {"notes": ["It was stopped before it finished.", "The remaining notes are on the crystal's structure and ground state.", "The crystal's relaxation began in space group P-3c1 with 48 atoms in the primitive cell, and didn't keep that symmetry.", "Another structure of this formula, one built by analogy with a form of BaLa₄Ti₄O₁₅, in space group P2_1/c too but with its atoms arranged differently, lies 37 meV per atom below the crystal."]}, "run_times": {"this_calculation": ["HSE06 single point with band energies (96 atoms, 6 k-points, bands at 3 k-points, spin-polarised): 5.0 min on 32 vCPUs (AMD EPYC).", "PBEsol+U single point, 2 runs (96 atoms, 4 k-points, spin-polarised): 46 to 65 s each on 16 vCPUs.", "PBEsol+U search for the lowest filling of the orbitals (96 atoms, 4 k-points, spin-polarised, light settings): 21 min on 16 vCPUs (AMD EPYC).", "HSE06 single point with band energies (96 atoms, 6 k-points, bands at 3 k-points, spin-polarised): 4.7 h on 32 vCPUs (AMD EPYC).", "r²SCAN+U single point with independent-particle optics (96 atoms, 150 k-points, 1 k-point for the optics, 427 empty bands, spin-polarised): 19 min on 32 vCPUs (AMD EPYC).", "r²SCAN+U single point with independent-particle optics, out of memory (96 atoms, 150 k-points, 583 empty bands, spin-polarised): 67 s on 32 vCPUs (AMD EPYC).", "Together these used 169 vCPU-hours."]}}